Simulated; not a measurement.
{"formula": "LaCoIr", "space_group": "C2/m", "property": "magnetic ordering temperature, exchange couplings and magnons", "method": {"name": "r²SCAN linear response, with a classical Monte Carlo", "program": "The DFT code and UppASD 6.0.2"}, "notes": ["The spins are turned slightly, with all the electrons free to relax, and the energy is mapped on E = −Σ J e·e over pairs of unit vectors, so a positive J favours parallel spins.", "The Curie–Weiss temperature is much rougher than an ordering temperature, and can have the wrong sign where couplings compete.", "A coupling's neighbours are the number of such pairs that an atom of its first site has, on average.", "An element's sites are numbered as they come in the structure.", "The values leave out spin–orbit coupling.", "The remaining notes are on the crystal's structure and ground state.", "r²SCAN puts the magnetic metals Cr, Fe and Co too low in energy beside many of their compounds, so one that has been made can seem unstable, most of all where that element is among its competing phases.", "r²SCAN can give a metal moments that are too large, or that the real one lacks, and can choose the wrong order."], "caution": "Some of these results are doubtful; see the notes after them.", "structure": {"cell": {"a": 9.134, "b": 5.057, "c": 5.637, "beta": 123.44}, "sites": [["La", "4i", 0.3783, 0, 0.6369], ["Co", "4e", 0.25, 0.25, 0], ["Ir", "2a", 0, 0, 0], ["Ir", "2c", 0, 0, 0.5]], "relaxed_in": "r²SCAN", "starting_structure": "a calculated one from the Alexandria database"}, "values": {"neel_temperature_K": 789, "mean_field_temperature_K": 1060, "curie_weiss_temperature_K": 613, "model_keeps_the_order": true, "magnon_bandwidth_meV": 601, "fastest_magnon_speed_km_per_s": 75, "slowest_magnon_speed_km_per_s": 61, "mean_spins_with_what_they_induce_μB": {"Co": 1.43}, "chief_couplings": [{"pair": "Co–Co", "distance_Å": 2.53, "neighbours": 2, "spins": "parallel", "J_meV": 73.2}, {"pair": "Co–Co", "distance_Å": 4.57, "neighbours": 2, "spins": "parallel", "J_meV": 9.3}, {"pair": "Co–Co", "distance_Å": 5.06, "neighbours": 2, "spins": "parallel", "J_meV": 4.8}, {"pair": "Co–Co", "distance_Å": 5.22, "neighbours": 2, "spins": "parallel", "J_meV": 20.1}, {"pair": "Co–Co", "distance_Å": 5.22, "neighbours": 2, "spins": "parallel", "J_meV": -1.4}, {"pair": "Co–Co", "distance_Å": 5.54, "neighbours": 4, "spins": "opposed", "J_meV": -4.8}, {"pair": "Co–Co", "distance_Å": 5.64, "neighbours": 2, "spins": "opposed", "J_meV": -3.7}]}, "ground_state": {"method": "r²SCAN", "program": "dft", "energy_above_hull_meV_per_atom": 109, "magnetic_order": "antiferromagnetic"}, "notes_on_the_results": {"notes": ["In this calculation it is a metal. The moments on La (0.14 μB) and Ir1 (0.25 μB) count as induced, and not as spins. Induced moments are by Hirshfeld's partitioning.", "All of one atom's couplings add up to: Co +273 meV. In such a sum each counts as positive where it favours this order. The model fades them out between 12 and 24 Å, and each sum is of the faded ones, though the chief couplings are given whole. In the model, parallel spins lie 57 meV per spin above this order, with the structure held.", "In the model this order is stable against every small turn, so no spiral, canting or other order lies lower.", "The magnons are from linear spin-wave theory without anisotropy. The higher magnons would be broadened by the electrons' spin flips.", "The response is on a k-mesh of 500 points, with a smearing of 0.1 eV.", "A metal's distant couplings converge slowly. In our test on 142 metals of up to 16 atoms, by the force theorem, a k-mesh 1.5 times as fine, with the couplings faded out by 36 Å, changed the mean-field temperature by a median 1%. It changed those stiffnesses and magnon speeds that we would give as values by a median 3%, and one in ten by over 14%, and it reversed the order's stability against small turns in 9 of the metals.", "The remaining notes are on the crystal's structure and ground state.", "The crystal's relaxation began in space group Imma with 6 atoms in the primitive cell, and didn't keep that symmetry.", "Against the structure on which the magnetic orders were first compared, the lowest one's relaxation strains the crystal by up to 5.2% and shifts atoms by up to 0.05 Å."]}, "run_times": {"this_property": ["r²SCAN single point (12 atoms, 72 k-points, spin-polarised, light settings): 14 s on 4 vCPUs (AMD EPYC).", "r²SCAN single point with exchange couplings (12 atoms, 500 k-points, spin-polarised): 28 min on 16 vCPUs (Intel Xeon).", "UppASD, classical Heisenberg Monte Carlo temperature scan with the model's ground state and spin waves (4 spins and 2,124 couplings per cell, supercells of some thousands of spins): 7.2 min on 2 vCPUs (AMD EPYC).", "Together these used 7.6 vCPU-hours."]}}